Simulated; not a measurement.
{"formula": "La2SnO2S3", "space_group": "Pnma", "property": "phonon spectrum", "method": {"name": "harmonic phonons by finite displacements in r²SCAN", "program": "The DFT code for the forces and phonopy 4.13 for the interpolation, with our own scripts for the force constants and sums", "known_error": "In our tests of r²SCAN on insulators without moments, the highest optical frequency at Γ, without any longitudinal shift, was typically 1.3% from the measured one (91 crystals) and the entropy at 298 K 1.2% (62), with nine in ten within about 6 and 4%, but one soft polar mode was 30% too low."}, "notes": ["The force constants are from frozen waves at 8 distinct wavevectors, on a superlattice that is at least 11 Å across.", "The LO–TO splitting is from Born charges and ε∞ found by perturbation theory with r²SCAN.", "The sums over the modes are given whether or not the crystal survives to each temperature, and leave out anharmonicity and thermal expansion.", "An instability between the calculated wavevectors could be missed, as could a weak one to a uniform strain.", "The Debye temperature is that of a Debye spectrum with the same mean frequency, and can lie far from the usual one, which rests on the sound waves.", "The dispersion's lines are in the reciprocal axes of the conventional cell, and run from Γ up to the wave that doubles the primitive cell. A point with * is interpolated, which is least sure for the lowest branches, and can make a real mode imaginary. At ζ = 0 the longitudinal modes have their shift for that direction. Only the lowest and the highest modes are listed, and … stands for the rest.", "Wavevectors q are in the reciprocal axes of the conventional cell.", "The values leave out spin–orbit coupling.", "The remaining notes are on the crystal's structure and ground state.", "The gap in r²SCAN is typically 20 to 30% too narrow, by our tests."], "structure": {"cell": {"a": 5.895, "b": 19.173, "c": 5.882}, "sites": [["La", "8d", 0.248, 0.063, 0.0017], ["Sn", "4c", 0.3462, 0.25, 0.4294], ["O", "8d", 0.0007, 0.0004, 0.7487], ["S", "4c", 0.2574, 0.25, 0.0186], ["S", "8d", 0.2437, 0.1339, 0.5128]], "relaxed_in": "r²SCAN", "starting_structure": "a calculated one from the Materials Project"}, "values": {"has_imaginary_modes": false, "highest_frequency_cm-1": 519, "optical_frequencies_at_gamma_cm-1": [34, 37, 50, 51, 60, 66, 67, 71, 71, 83, 88, 90, 90, 97, 98, 110, 110, 110, 111, 112, 112, 112, 113, 113, 115, 121, 121, 123, 124, 128, 137, 157, 158, 158, 158, 160, 163, 164, 164, 166, 168, 178, 179, 180, 180, 180, 181, 184, 191, 201, 202, 202, 204, 253, 253, 254, 254, 274, 274, 275, 275, 292, 292, 293, 293, 306, 308, 308, 308, 308, 308, 315, 315, 337, 337, 355, 356, 363, 368, 369, 393, 394, 401, 401, 403, 403, 422, 476, 503, 504, 505, 506, 519], "frequencies_at_zone_boundary_cm-1": {"q = (0, 1/2, 0)": [21, 21, 23, 23, 38, 38, 59, 59, 60, 60, 86, 86, 87, 87, 89, 89, 98, 98, 110, 110, 111, 111, 112, 112, 113, 113, 114, 114, 121, 121, 123, 123, 132, 132, 158, 158, 158, 158, 163, 163, 165, 165, 167, 167, 178, 178, 180, 180, 183, 183, 187, 187, 202, 202, 204, 204, 253, 253, 254, 254, 274, 274, 275, 275, 292, 292, 293, 293, 307, 307, 308, 308, 308, 308, 315, 315, 337, 337, 355, 355, 368, 368, 394, 394, 401, 401, 403, 403, 422, 422, 504, 504, 505, 505, 519, 519], "q = (0, 0, 1/2)": [50, 50, 54, 54, 57, 57, 62, 62, 78, 78, 79, 79, 81, 81, 86, 86, 95, 95, 101, 101, 107, 107, 112, 112, 112, 112, 122, 122, 131, 131, 134, 134, 150, 150, 152, 152, 162, 162, 163, 163, 170, 170, 174, 174, 175, 175, 175, 175, 182, 182, 185, 185, 188, 188, 188, 188, 263, 263, 263, 263, 301, 301, 303, 303, 304, 304, 308, 308, 315, 315, 332, 332, 334, 334, 343, 343, 343, 343, 349, 349, 361, 361, 382, 382, 386, 386, 412, 412, 464, 464, 468, 468, 472, 472, 472, 472], "q = (0, 1/2, 1/2)": [50, 50, 54, 54, 58, 58, 62, 62, 76, 76, 80, 80, 81, 81, 88, 88, 97, 97, 101, 101, 103, 103, 112, 112, 117, 117, 119, 119, 130, 130, 135, 135, 150, 150, 152, 152, 161, 161, 164, 164, 169, 169, 174, 174, 174, 174, 176, 176, 181, 181, 185, 185, 187, 187, 188, 188, 263, 263, 263, 263, 301, 301, 303, 303, 304, 304, 308, 308, 315, 315, 334, 334, 336, 336, 343, 343, 343, 343, 348, 348, 366, 366, 366, 366, 404, 404, 404, 404, 465, 465, 467, 467, 472, 472, 472, 472], "q = (1/2, 0, 1/2)": [52, 52, 54, 54, 66, 66, 67, 67, 89, 89, 89, 89, 90, 90, 91, 91, 102, 102, 103, 103, 104, 104, 104, 104, 115, 115, 115, 115, 116, 116, 121, 121, 147, 147, 148, 148, 158, 158, 158, 158, 176, 176, 177, 177, 177, 177, 178, 178, 191, 191, 192, 192, 192, 192, 193, 193, 299, 299, 302, 302, 317, 317, 320, 320, 326, 326, 327, 327, 338, 338, 338, 338, 340, 340, 340, 340, 345, 345, 345, 345, 365, 365, 369, 369, 399, 399, 403, 403, 443, 443, 444, 444, 446, 446, 446, 446], "q = (1/2, 1/2, 1/2)": [53, 53, 53, 53, 67, 67, 67, 67, 87, 87, 87, 87, 93, 93, 93, 93, 102, 102, 102, 102, 104, 104, 104, 104, 113, 113, 113, 113, 120, 120, 120, 120, 148, 148, 148, 148, 158, 158, 158, 158, 176, 176, 176, 176, 178, 178, 178, 178, 191, 191, 191, 191, 193, 193, 193, 193, 300, 300, 300, 300, 319, 319, 319, 319, 326, 326, 326, 326, 338, 338, 338, 338, 340, 340, 340, 340, 345, 345, 345, 345, 367, 367, 367, 367, 401, 401, 401, 401, 443, 443, 443, 443, 446, 446, 446, 446], "q = (1/2, 0, 0)": [56, 56, 61, 61, 62, 62, 65, 65, 73, 73, 74, 74, 83, 83, 84, 84, 97, 97, 103, 103, 106, 106, 107, 107, 113, 113, 123, 123, 131, 131, 134, 134, 150, 150, 151, 151, 162, 162, 167, 167, 170, 170, 172, 172, 176, 176, 178, 178, 183, 183, 184, 184, 184, 184, 186, 186, 263, 263, 263, 263, 301, 301, 302, 302, 302, 302, 307, 307, 325, 325, 331, 331, 332, 332, 342, 342, 342, 342, 348, 348, 360, 360, 384, 384, 385, 385, 413, 413, 465, 465, 469, 469, 472, 472, 473, 473], "q = (1/2, 1/2, 0)": [58, 58, 58, 58, 65, 65, 65, 65, 73, 73, 73, 73, 83, 83, 83, 83, 101, 101, 101, 101, 106, 106, 106, 106, 118, 118, 118, 118, 133, 133, 133, 133, 150, 150, 150, 150, 164, 164, 164, 164, 171, 171, 171, 171, 177, 177, 177, 177, 183, 183, 183, 183, 186, 186, 186, 186, 263, 263, 263, 263, 302, 302, 302, 302, 304, 304, 304, 304, 326, 326, 326, 326, 341, 341, 341, 341, 344, 344, 344, 344, 365, 365, 365, 365, 405, 405, 405, 405, 467, 467, 467, 467, 472, 472, 472, 472]}, "dispersion_cm-1": {"(ζ, 0, 0)": {"ζ = 0": [0, 0, 0, 34, 37, 50, 51, 61, 66, 67, 71, 71, 83, 88, 89, 90, 97, 98, "…", 503, 504, 505, 506, 519], "ζ = 1/4*": [33, 35, 45, 50, 54, 56, 56, 61, 70, 75, 76, 79, 81, 85, 89, "…", 477, 492, 494, 496, 496], "ζ = 1/2": [56, 56, 61, 61, 62, 62, 65, 65, 73, 73, 74, 74, 83, 83, 84, 84, 97, 97, 103, 103, 106, 106, 107, 107, 113, 113, 123, 123, 131, 131, "…", 413, 413, 465, 465, 469, 469, 472, 472, 473, 473]}, "(0, ζ, 0)": {"ζ = 0": [0, 0, 0, 34, 38, 50, 51, 61, 66, 71, 71, 83, 88, 89, 90, 90, 97, "…", 503, 504, 505, 506, 519, 519], "ζ = 1/4*": [11, 12, 20, 30, 32, 53, 54, 54, 63, 64, 80, 84, 88, 89, 89, "…", 503, 504, 505, 505, 519, 519], "ζ = 1/2": [21, 21, 23, 23, 38, 38, 59, 59, 60, 60, 86, 86, 87, 87, 89, 89, 98, 98, 110, 110, 111, 111, 112, 112, 113, 113, 114, 114, 121, 121, "…", 403, 403, 422, 422, 504, 504, 505, 505, 519, 519]}, "(0, 0, ζ)": {"ζ = 0": [0, 0, 0, 34, 37, 50, 51, 61, 67, 67, 71, 71, 83, 88, 89, 90, 97, "…", 503, 504, 505, 506, 519], "ζ = 1/4*": [33, 34, 45, 49, 50, 57, 59, 61, 67, 71, 75, 79, 81, 82, 94, "…", 466, 476, 493, 493, 495, 496], "ζ = 1/2": [50, 50, 54, 54, 57, 57, 62, 62, 78, 78, 79, 79, 81, 81, 86, 86, 95, 95, 101, 101, 107, 107, 112, 112, 112, 112, 122, 122, 131, 131, "…", 412, 412, 464, 464, 468, 468, 472, 472, 472, 472]}}, "density_of_states": {"bin_width_cm-1": 40, "percent_of_modes": [1, 11, 17, 10, 19, 0, 3, 13, 9, 7, 3, 5, 2]}, "mean_frequency_cm-1": 223, "mean_frequency_by_element_cm-1": {"La": 130, "Sn": 146, "O": 356, "S": 222}, "debye_temperature_of_the_mean_frequency_K": 428, "widest_gap_cm-1": 48, "branch_groups": [{"branches": 56, "range_cm-1": [0, 205], "kinetic_energy_percent": {"La": 42, "S": 40, "Sn": 17}}, {"branches": 40, "range_cm-1": [253, 519], "kinetic_energy_percent": {"O": 58, "S": 35}}], "zero_point_energy_meV_per_atom": 41.5, "vibrational_free_energy_meV_per_atom": {"50 K": 41, "100 K": 38, "200 K": 22, "298 K": -4, "600 K": -124, "1000 K": -342}, "vibrational_entropy_J_per_K_mol_atoms": {"50 K": 3.2, "100 K": 9.6, "200 K": 21.0, "298 K": 29.4, "600 K": 45.7, "1000 K": 58.2}, "isochoric_heat_capacity_J_per_K_mol_atoms": {"50 K": 6.1, "100 K": 12.8, "200 K": 19.6, "298 K": 22.2, "600 K": 24.2, "1000 K": 24.7}, "isochoric_specific_heat_at_298_K_J_per_g_K": 0.338, "mean_on_site_force_constant_N_per_m": {"La": 167, "Sn": 234, "O": 127, "S": 116}, "rms_displacement_along_one_axis_at_298_K_Å": {"La": 0.078, "Sn": 0.094, "O": 0.086, "S": 0.118}, "rms_displacement_along_one_axis_at_0_K_Å": {"La": 0.034, "Sn": 0.038, "O": 0.058, "S": 0.058}, "rms_displacement_by_axis_at_298_K_Å": {"La": {"a": 0.074, "b": 0.086, "c": 0.073}, "Sn": {"a": 0.096, "b": 0.082, "c": 0.104}, "O": {"a": 0.082, "b": 0.094, "c": 0.081}, "S": {"a": 0.104, "b": 0.14, "c": 0.107}}}, "ground_state": {"method": "r²SCAN", "program": "dft", "energy_above_hull_meV_per_atom": 0, "magnetic_order": "none"}, "notes_on_the_results": {"notes": ["The optical frequencies at Γ are without the shift of the longitudinal modes, which takes none above the highest.", "The zone's boundary is listed only where a wave doubles the cell. The softest mode there has 58% of its kinetic energy on La, 19% on Sn and 17% on S, and moves the atoms mostly along c."]}, "run_times": {"this_property": ["r²SCAN single point, 116 runs: from 34 s (32 atoms, 64 k-points) to 7.1 min (64 atoms, 32 k-points) on 16 vCPUs, summing to 5.8 h.", "r²SCAN DFPT permittivity and Born charges with their ground state (32 atoms, 24 k-points, 256-point k-mesh for the field's response in a reduced basis): 16 min on 16 vCPUs (Intel Xeon).", "phonopy, phonon spectrum and thermal properties from given force constants (32 atoms): 7 s on 4 vCPUs (AMD EPYC).", "phonopy, phonon density of states from given force constants (32 atoms): 3 s on 4 vCPUs (AMD EPYC).", "phonopy, phonon dispersion from given force constants (32 atoms): 3 s on 4 vCPUs (AMD EPYC).", "Together these used 97 vCPU-hours."]}}